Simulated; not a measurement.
{"property": "core-level binding energies and their shifts (XPS)", "surface": "diamond(100)-(2×1), with one H on each dimer atom", "species": "O (oxygen atom), after a reaction on the surface. It has become OH (with H from the slab, bonded to the surface's C). Within the slab 1 C–H bond opened.", "structure_from": "r²SCAN+rVV10 in our DFT code relaxed it, after a search with a learned potential. That search was for the whole adsorbate and met this product on the way, so other products may lie lower, and the barrier to it wasn't calculated. In that functional it lies at -4.53 eV from the clean slab and the free adsorbate.", "series": ["Core levels of the products of the adsorption of single atoms on diamond(100)-(2×1), with one H on each dimer atom, changing the element", "Core levels of the products of the adsorption of OHx on diamond(100)-(2×1), with one H on each dimer atom, changing the number of H", "Core levels of the products of the adsorption of O on H-ended (100) faces, changing the semiconductor"], "slab": "The slab was cut from the bulk crystal, with 8 atomic layers and a back of H-ended dimers. The lowest 3 layers and their H are held. Here its cell has 128 C, 32 H and O in all, on 1.01 nm², which makes 0.99 of the added species per nm².", "definition": "A binding energy is the energy that takes one electron out of that atom's core shell, with the other electrons relaxed and the nuclei held, as in the main line of an X-ray photoelectron spectrum (XPS). It counts from the clean face's vacuum level, with the substrate's own lines held where they are on the clean face, as spectra are aligned in practice. A measured spectrum counts from the sample's Fermi level, and so lies several eV lower, so it's the distances between the lines here, the substrate's included, that compare with one. A shift is this line less the other, so that a positive one is a higher binding energy. Its initial-state part is the change in the depth of the shell's Kohn–Sham level without a hole, and its final-state part is the rest, which is negative where the hole is better screened. Satellites, multiplets and vibrations are left out.", "method": "Plane-wave PAW DFT in VASP 6.6.1, in r²SCAN, HSE06 and PBEsol, all on that one structure, with a cutoff of 450 eV, real-space projectors, Gaussian smearing of 0.05 eV, a shifted 2×2 mesh, and the Coulomb kernel cut off across the vacuum. The PAW files are C, H and O. Each energy is the difference of two self-consistent total energies, with and without the hole (ΔSCF). The hole is spherical and has no spin, and the rest of the core is frozen. The runs have no spin. The electron leaves the slab. Our own classical correction turns the thin slab, with a hole in every cell, into a thick solid with one hole. It treats the hole as a charge in a layered dielectric (after Komsa and Pasquarello, Phys. Rev. Lett. 110, 095505, 2013), whose permittivity is the slab's own answer to a field in r²SCAN. With a hole the bands' fillings are held, with few or no empty bands, so VASP's warnings of too few bands and of their order are expected. The energy is minimised until a step gains under 3 meV, or for at most 16 steps (twice, if those still gain over 30), in PBEsol from the ground state's orbitals, and then in each other functional from the last one's. That aims at the state which grows out of the ground state, though where the hole pulls an empty level down, electrons can drift into it. HSE06 took one point of that mesh, plus r²SCAN's change from there to the whole mesh. Charges are Bader's, from critic2, and count the hole's own. They're only a rough guide to a shift, since a hole makes its atom's basin swell, and the border between two atoms of one element moves easily. So a species' gain of Bader electrons overstates what the hole draws from the slab, most of all where its atom is bonded to the surface. A bond here is a distance within about 0.4 Å of the sum of two covalent radii.", "scale": "The calculation gives only differences, so each functional is made to match one measured line of each element, which no shift depends on: O 1s at 539.9 eV in H2O gas (as given by Ozaki et al., 2016); C 1s at 290.84 eV in CH4 gas (as given by Wang and Chong, 2025).", "known_errors": "Our lab check was on bare and ended faces of Si, Ge, diamond and SiC, small organic molecules on Si and Ge, and bare III–V faces. r²SCAN missed 31 measured shifts between two lines of one element in one sample by 0.12 eV on average, or 25% of their mean size (HSE06 by 0.12 eV and PBEsol by 0.14 eV), and by 0.6 at most, and had the right sign in 24 of the 25 of 0.2 eV or more. It missed 6 distances between lines of unlike elements by 0.17 eV on average, or 0.06% (HSE06 by 0.16 eV and PBEsol by 0.24 eV), and by 0.3 at most. In a change of those from one species or surface to another it missed by 0.23 eV, or 25% of the changes' mean size. That met our own marks. On the molecules by which we chose the PAW files, r²SCAN's shifts differed on average from those of all-electron PySCF, whose whole core relaxes, by 0.03 eV for O (2%; 8 molecules; 0.05 eV in the final-state part alone) and 0.05 eV for C (1%; 10 molecules; 0.03 eV in the final-state part alone). In tests on a few insulators and semiconductors, a line moved by 0.03 eV on average and 0.16 at most with the holes twice as far apart, at the same coverage (21 holes, in PBEsol); by 0.03 eV on average and 0.10 at most with a thicker slab (9 holes, in PBEsol); by 0.01 eV on average and 0.08 at most with a finer k-mesh (15 holes, in PBEsol); by 0.03 eV on average and 0.13 at most with a cutoff of 600 eV and exact projectors (9 holes, in r²SCAN). No shift of a surface species from a free molecule was checked against measurements, and such a one also has the error of the face's vacuum level. The lines are for this coverage, and include the field of the species in the other cells. In three PBEsol tests outside metals, a quarter of the coverage moved a line by 0.14 to 0.37 eV, or 14 to 27% of the species' change to the vacuum level. A line also depends on its structure: bonds 0.02 Å shorter moved one molecule's Hf 4f by 0.22 eV.", "substrate": {"about": "Its own lines are of a hole on one atom near the clean slab's middle, which is only 3 Å under its outermost atoms, moved by their initial-state shifts to the mean of that element's atoms there.", "binding_energy_eV": {"C 1s": {"r²SCAN": 288.3, "HSE06": 288.33, "PBEsol": 288.48}}, "standard_deviation_of_those_atoms'_levels_in_r²SCAN_eV": {"C": 0.28}, "electronic_permittivity_in_the_slab's_middle_in_r²SCAN": 6.0, "change_of_the_vacuum_level_from_the_clean_face's_in_r²SCAN_eV": 0.08}, "lines": [{"line": "O 1s", "atom": "O1", "which_is": "O in OH, bonded to H, and to C of the surface", "atoms_like_it_with_itself": 1, "bond_lengths_ang": {"H": [0.96], "surface C": [1.42]}, "height_over_the_clean_face's_outermost_heavy_atom_ang": 1.3, "binding_energy_eV": {"r²SCAN": 536.7, "HSE06": 536.66, "PBEsol": 536.75}, "shifts": [{"from": "free H2O's O bonded to 2 H", "eV": {"r²SCAN": -3.2, "HSE06": -3.24, "PBEsol": -3.15}, "initial-state_part_in_r²SCAN_eV": -0.26, "final-state_part_in_r²SCAN_eV": -2.94}], "in_r²SCAN": {"bader_charge_without_and_with_the_hole_e": [-1.19, -0.73], "species'_gain_of_bader_electrons_with_the_hole": 0.31, "correction_for_the_hole's_images_already_included_eV": 2.65}}, {"line": "C 1s", "atom": "C2", "which_is": "surface C bonded to 3 C, and to O of the species", "atoms_like_it_with_itself": 1, "bond_lengths_ang": {"C": [1.54, 1.55, 1.63], "species O": [1.42]}, "height_over_the_clean_face's_outermost_heavy_atom_ang": 0.0, "binding_energy_eV": {"r²SCAN": 289.88, "HSE06": 289.97, "PBEsol": 290.01}, "shifts": [{"from": "the substrate's own line", "eV": {"r²SCAN": 1.58, "HSE06": 1.64, "PBEsol": 1.53}, "initial-state_part_in_r²SCAN_eV": 1.41, "final-state_part_in_r²SCAN_eV": 0.17}], "in_r²SCAN": {"bader_charge_without_and_with_the_hole_e": [0.49, -0.44], "correction_for_the_hole's_images_already_included_eV": 2.46}}], "agreement_of_the_functionals": {"shifts_whose_sign_they_agree_on": 2, "shifts_whose_sign_they_disagree_on": 0, "their_mean_span": "0.10 eV, or 4% of the shifts' mean size"}, "clean_face's_top_atoms'_binding_energies_in_r²SCAN_eV": ["C bonded to H and 3 C, 0.0 Å deep: 288.42", "C bonded to 4 C, 0.8 Å deep: 288.33", "C bonded to 4 C, 1.8 Å deep: 287.98", "C bonded to 4 C, 1.6 Å deep: 288.58"], "structure": {"about": "In Å, with z along the outward normal. The atoms with lines are numbered, and the rest of the species and the slab's nearest atoms follow.", "cell_ang": [[10.062, 0.0, 0.0], [0.0, 10.062, 0.0], [0.0, 0.0, 19.0]], "atoms": ["O1 0.00 0.00 0.00", "C2 -0.07 -0.55 -1.30", "H -0.80 -0.24 0.47", "C 1.18 -0.19 -2.11", "C -1.34 -0.18 -2.11", "C -0.08 -2.18 -1.33", "H -2.63 -0.12 -0.30", "H -0.07 -2.60 -0.32", "C -1.33 -1.33 -3.12", "C 1.18 -1.33 -3.12", "H -0.08 2.42 -0.33", "H 2.44 -0.13 -0.30", "C 1.18 -2.53 -2.14", "C -1.34 -2.53 -2.14", "C 2.44 -0.55 -1.30", "C -2.60 -0.55 -1.31", "C -1.34 1.15 -2.93", "C 1.18 1.15 -2.93", "C -0.08 -1.34 -3.97", "C 2.44 -2.17 -1.32", "C -2.59 -2.17 -1.33", "C -0.08 1.15 -3.86", "H -2.60 -2.62 -0.32", "C -0.08 2.87 -1.32", "H -2.59 2.42 -0.32", "H 2.44 -2.61 -0.32", "C -1.33 2.51 -2.14"]}, "run_times": ["the ground state of a slab in VASP, in PBEsol and then r²SCAN, with its answer to a field (161 atoms): 389 s on 16 vCPUs (Intel Xeon).", "the ground state of a slab in VASP, in PBEsol and then r²SCAN and then HSE06 (161 atoms): 647 s on 16 vCPUs (Intel Xeon).", "a core hole of a slab in VASP, in PBEsol and then r²SCAN, 2 runs (161 atoms): 222 to 258 s each on 16 vCPUs (AMD EPYC).", "a core hole of a slab in VASP, in PBEsol and then r²SCAN and then HSE06, 2 runs (161 atoms): 466 to 712 s each on 16 vCPUs (AMD EPYC, Intel Xeon)."]}